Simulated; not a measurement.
{"series": "Steps on RuAl(110)", "what_changes": "the step's direction", "about": "These values are gathered from the members' own records, and the series may have further members that aren't given here. A pair of members is compared in the methods that have both. The methods disagree on it if two put it in opposite orders, each by more than any stated margin, and it's otherwise too close to tell if one is within that margin. Signs are counted likewise. A percentage is null where the mean size is within the margin. Agreement between methods doesn't show that they're right.", "quantities": [{"quantity": "the step's energy with the widest terraces calculated, in meV/Å", "methods_and_checks": ["Single points in VASP on PBEsol's structures, each stretched to the method's own bulk lattice, at 0 K and with no reconstruction. The slabs are about 18 Å thick, with 0.3 eV of smearing. The method missed our check against eight measured ratios of step energies, with a median error of 14% in r²SCAN+rVV10."], "members": [{"member": "the step along [001]", "note": "Of the (3 2 -1) face: In r²SCAN+rVV10, spin lowers the thinner slab by 47 meV for each period of step, so that method's values, which are without spin, aren't of its lowest state. The other methods weren't tried with spin. Of the (4 3 -1) face: In r²SCAN+rVV10, spin lowers the thinner slab by 26 meV for each period of step, so that method's values, which are without spin, aren't of its lowest state. The other methods weren't tried with spin. Of the (5 4 -1) face: In r²SCAN+rVV10, spin lowers the thinner slab by 27 meV for each period of step, so that method's values, which are without spin, aren't of its lowest state. The other methods weren't tried with spin. Of the (6 5 -1) face: In r²SCAN+rVV10, spin lowers the thinner slab by 32 meV for each period of step, so that method's values, which are without spin, aren't of its lowest state. The other methods weren't tried with spin. Of the (210) face: The energy is negative in r²SCAN+rVV10, PBEsol, RPBE and LDA, by which the unreconstructed terrace may be unstable against forming steps. Of the (320) face: The energy is negative in r²SCAN+rVV10, PBEsol, RPBE and LDA, by which the unreconstructed terrace may be unstable against forming steps. Of the (430) face: The energy is negative in r²SCAN+rVV10, PBEsol, RPBE and LDA, by which the unreconstructed terrace may be unstable against forming steps. Of the (3 3 -1) face: A numerical check moves PBEsol's 160 meV by 34 meV, so the values may be off by about as much. Of the (4 4 -1) face: A numerical check moves PBEsol's 160 meV by 47 meV, so the values may be off by about as much. Of the (5 5 -1) face: A numerical check moves PBEsol's 160 meV by 61 meV, so the values may be off by about as much. The steps around some island would cost no energy in r²SCAN+rVV10, PBEsol, RPBE and LDA, so no shape is given there.", "r²SCAN+rVV10": -103.4, "PBEsol": -107.5, "RPBE": -86.1, "LDA": -121.7}, {"member": "the step along [1-10]", "note": "Of the (3 2 -1) face: In r²SCAN+rVV10, spin lowers the thinner slab by 47 meV for each period of step, so that method's values, which are without spin, aren't of its lowest state. The other methods weren't tried with spin. Of the (4 3 -1) face: In r²SCAN+rVV10, spin lowers the thinner slab by 26 meV for each period of step, so that method's values, which are without spin, aren't of its lowest state. The other methods weren't tried with spin. Of the (5 4 -1) face: In r²SCAN+rVV10, spin lowers the thinner slab by 27 meV for each period of step, so that method's values, which are without spin, aren't of its lowest state. The other methods weren't tried with spin. Of the (6 5 -1) face: In r²SCAN+rVV10, spin lowers the thinner slab by 32 meV for each period of step, so that method's values, which are without spin, aren't of its lowest state. The other methods weren't tried with spin. Of the (210) face: The energy is negative in r²SCAN+rVV10, PBEsol, RPBE and LDA, by which the unreconstructed terrace may be unstable against forming steps. Of the (320) face: The energy is negative in r²SCAN+rVV10, PBEsol, RPBE and LDA, by which the unreconstructed terrace may be unstable against forming steps. Of the (430) face: The energy is negative in r²SCAN+rVV10, PBEsol, RPBE and LDA, by which the unreconstructed terrace may be unstable against forming steps. Of the (3 3 -1) face: A numerical check moves PBEsol's 160 meV by 34 meV, so the values may be off by about as much. Of the (4 4 -1) face: A numerical check moves PBEsol's 160 meV by 47 meV, so the values may be off by about as much. Of the (5 5 -1) face: A numerical check moves PBEsol's 160 meV by 61 meV, so the values may be off by about as much. The steps around some island would cost no energy in r²SCAN+rVV10, PBEsol, RPBE and LDA, so no shape is given there.", "r²SCAN+rVV10": 52.5, "PBEsol": 38.1, "RPBE": 41.3, "LDA": 28.4}, {"member": "the step along [1-11]", "note": "Of the (3 2 -1) face: In r²SCAN+rVV10, spin lowers the thinner slab by 47 meV for each period of step, so that method's values, which are without spin, aren't of its lowest state. The other methods weren't tried with spin. Of the (4 3 -1) face: In r²SCAN+rVV10, spin lowers the thinner slab by 26 meV for each period of step, so that method's values, which are without spin, aren't of its lowest state. The other methods weren't tried with spin. Of the (5 4 -1) face: In r²SCAN+rVV10, spin lowers the thinner slab by 27 meV for each period of step, so that method's values, which are without spin, aren't of its lowest state. The other methods weren't tried with spin. Of the (6 5 -1) face: In r²SCAN+rVV10, spin lowers the thinner slab by 32 meV for each period of step, so that method's values, which are without spin, aren't of its lowest state. The other methods weren't tried with spin. Of the (210) face: The energy is negative in r²SCAN+rVV10, PBEsol, RPBE and LDA, by which the unreconstructed terrace may be unstable against forming steps. Of the (320) face: The energy is negative in r²SCAN+rVV10, PBEsol, RPBE and LDA, by which the unreconstructed terrace may be unstable against forming steps. Of the (430) face: The energy is negative in r²SCAN+rVV10, PBEsol, RPBE and LDA, by which the unreconstructed terrace may be unstable against forming steps. Of the (3 3 -1) face: A numerical check moves PBEsol's 160 meV by 34 meV, so the values may be off by about as much. Of the (4 4 -1) face: A numerical check moves PBEsol's 160 meV by 47 meV, so the values may be off by about as much. Of the (5 5 -1) face: A numerical check moves PBEsol's 160 meV by 61 meV, so the values may be off by about as much. The steps around some island would cost no energy in r²SCAN+rVV10, PBEsol, RPBE and LDA, so no shape is given there.", "r²SCAN+rVV10": 168.6, "PBEsol": 158.8, "RPBE": 138.7, "LDA": 161.9}], "agreement": {"margin": 3.0, "all methods": {"on_each_member's_sign": {"agree": 3, "disagree": 0}, "on_each_pair's_order": {"agree": 3, "disagree": 0}}, "PBEsol against r²SCAN+rVV10": {"on_each_member's_sign": {"agree": 3, "disagree": 0}, "on_each_pair's_order": {"agree": 3, "disagree": 0}, "mean_difference": -9.43, "mean_absolute_difference_as_percent_of_the_mean_size": 8.7, "mean_absolute_difference_in_changes_between_members_as_percent_of_their_mean_size": 3.8}, "RPBE against r²SCAN+rVV10": {"on_each_member's_sign": {"agree": 3, "disagree": 0}, "on_each_pair's_order": {"agree": 3, "disagree": 0}, "mean_difference": -7.93, "mean_absolute_difference_as_percent_of_the_mean_size": 18.0, "mean_absolute_difference_in_changes_between_members_as_percent_of_their_mean_size": 17.4}, "LDA against r²SCAN+rVV10": {"on_each_member's_sign": {"agree": 3, "disagree": 0}, "on_each_pair's_order": {"agree": 3, "disagree": 0}, "mean_difference": -16.4, "mean_absolute_difference_as_percent_of_the_mean_size": 15.1, "mean_absolute_difference_in_changes_between_members_as_percent_of_their_mean_size": 6.4}}}]}